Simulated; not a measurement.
{"title": "The residual resistivity of NiSi2 (fluorite) with B on sites of Si, 2.9 for each 100 of all its sites, which is 4% of its Si sites", "composition, at.%": {"Ni": 33.3, "Si": 63.8, "B": 2.9}, "the perfect crystal": "NiSi2 (fluorite), Fm-3m (225)", "series": ["The residual resistivity of NiSi2 (fluorite) with B on sites of Si", "The residual resistivity of NiSi2 (fluorite) with defects, about 3 for each 100 of all the crystal's sites", "The residual resistivity of silicides with B on sites of Si, about 3 for each 100 of all the crystal's sites"], "method": "The Kubo–Greenwood formula, summed by our own script on the levels and velocities of plane-wave PAW DFT in VASP 6.6.1, in r²SCAN, PBEsol and LDA, all on structures that PBEsol relaxed at 520 eV on 2×2×2 k-points. Each method has one self-consistent run on each cell, on 8 other inequivalent k-points, at 400 eV, with a Gaussian smearing of 0.1 eV and the PBE PAW datasets B, Si and Ni. These cells have no spin, since PBEsol, begun with parallel moments, had kept none over 0.15 μB by the end of its relaxation, though its iterations can lose weak ones. A periodic cell conducts perfectly by itself, so each one's conductivity, as a mean over directions, was summed with an added scattering rate η of 0.1 to 0.5 eV (a Lorentzian's half width), and fitted to 1/(ρ + aη) + cη. The result is the cells' mean ρ, and the extrapolation is our own. The atoms are at rest, so it leaves out phonons, as well as grain boundaries, surfaces, spin–orbit coupling and localisation beyond the cell.", "structures found by": "Three supercells of different shapes each had 69 Ni and 138 Si sites. In each, 6 random Si atoms were replaced by B. Each cell was shaken and relaxed on the learned potential PET-MAD, and PBEsol then relaxed its atoms and its cell. The disorder is frozen in, and wasn't annealed. We didn't calculate whether the crystal would hold so much, or would hold it in this form, so a real film may instead have other defects, clusters or a second phase.", "our tests": "We compared about 680 of our results with about 3 defects for each 100 sites, in PBEsol, with the dilute limit by another method and program, which they needn't match exactly. In hosts with ample carriers, about 530 defects with no spin gave a median of 0.99 times that limit, with four fifths between 0.78 and 1.22 times, and all between 0.3 and 2.5. Another 70 weak scatterers, whose limit is under 5 µΩ·cm, gave 0.8 to 2.3 times, and 34 that were run with spin 0.2 to 1.9. In semimetals and other hosts with few carriers, 46 gave 0.1 to 3.3 times. That leaves out the cases that we call unresolved and ten whose guests lay in another place, and no larger amount was compared. The functionals share these errors, so their spread is no bound on them.", "lab check": "This method narrowly passed its lab check on crystals. r²SCAN (or PBEsol, for three with moments) was off by a factor of 1.32 on average, where our limit for passing is 1.35, against the measured residual resistivities of 21 crystals with 2 to 26% of vacancies or solutes. It gave 0.6 to 1.3 times the measured value, but 3.5 times for one nitride whose perfect crystal is unstable. It put in the right order all ten pairs that differ only in amount, and whose measured values differ by over 20%. None had interstitials or exchanged atoms, and none was of NiAl, TiN, Ru, Mo, Rh or Ir.", "doubts": ["The perfect crystal should give zero, but gives 1.5 µΩ·cm in r²SCAN, 0.89 µΩ·cm in PBEsol and 0.79 µΩ·cm in LDA, as the fit can take low transitions between a crystal's own bands for scattering. This value may be too high by about as much.", "Some of these results are doubtful; see the notes after them."], "the methods' range, as % of their mean": 9, "each element's rough share of the states at the Fermi level within the atoms' spheres, in r²SCAN, %": {"Ni": 65, "Si": 33, "B": 2}, "the first cell": {"vectors, Å": [[5.325, -7.982, 8.026], [-10.751, -8.076, -2.703], [8.013, -8.026, -10.762]], "atoms, Å": [["B", 1.21, -14.74, -9.46], ["B", 9.35, -12.0, -1.34], ["B", 1.27, -12.04, 1.43], ["B", 1.26, -12.03, -1.47], ["B", -1.38, -12.03, 3.98], ["B", 4.08, -14.75, -9.42], ["Si", 3.98, -12.06, -6.75], ["Si", 3.95, -12.13, -9.43], ["Si", 6.66, -9.36, -6.73], ["Si", 6.65, -9.37, -9.44], ["Si", -1.33, -14.74, -9.44], ["Si", 1.32, -17.34, -6.83], ["Si", 3.96, -14.71, -4.08], ["Si", 3.95, -14.71, -6.85], ["Si", 6.66, -12.03, -4.03], ["Si", 6.64, -12.05, -6.77], ["Si", -1.39, -17.43, -6.74], ["Si", -1.4, -17.41, -9.46], ["Si", 1.31, -14.73, -6.83], ["Si", 3.96, -17.38, -4.08], ["Si", 6.65, -14.68, -1.39], ["Si", 6.61, -14.7, -4.08], ["Si", 9.34, -12.0, -4.04], ["Si", 1.28, -17.39, -4.08], ["Si", 6.62, -17.36, -1.4], ["Si", 4.0, -6.68, -6.74], ["Si", 9.31, -14.63, -1.41], ["Si", 1.27, -20.06, -1.42], ["Si", 1.22, -20.05, -4.11], ["Si", 3.97, -17.38, -1.4], ["Si", -1.38, -12.08, -9.44], ["Si", 1.29, -9.37, -6.74], ["Si", -1.39, -14.74, -6.77], ["Si", 1.29, -12.05, -4.01], ["Si", 1.28, -12.07, -6.77], ["Si", 3.97, -9.38, -4.04], ["Si", 3.98, -9.37, -6.75], ["Si", -4.07, -14.75, -6.75], ["Si", -4.06, -14.75, -9.46], ["Si", -1.37, -12.08, -6.76], ["Si", 1.28, -14.71, -4.09], ["Si", 3.89, -12.02, -1.35], ["Si", 3.95, -12.04, -4.07], ["Si", 6.68, -9.36, -1.36], ["Si", 6.68, -9.38, -4.05], ["Si", -1.36, -14.73, -4.07], ["Si", 1.25, -17.38, -1.41], ["Si", 3.89, -14.62, 1.26], ["Si", 3.88, -14.63, -1.35], ["Si", 6.65, -12.01, 1.3], ["Si", 6.67, -12.02, -1.39], ["Si", -1.38, -17.4, -1.39], ["Si", -1.4, -17.46, -4.1], ["Si", 1.28, -14.62, -1.36], ["Si", 6.64, -14.66, 1.27], ["Si", -6.73, -12.08, -6.74], ["Si", 9.33, -11.99, 1.21], ["Si", -4.04, -9.38, -6.74], ["Si", -4.07, -12.06, -6.76], ["Si", -1.38, -9.37, -4.06], ["Si", -1.39, -9.37, -6.74], ["Si", 1.3, -6.7, -4.04], ["Si", -1.39, -12.06, -4.06], ["Si", 1.31, -9.47, -1.34], ["Si", 1.29, -9.38, -4.06], ["Si", 3.99, -6.69, -1.35], ["Si", 3.99, -6.69, -4.06], ["Si", -4.04, -12.06, -4.04], ["Si", -1.39, -14.71, -1.4], ["Si", 3.97, -9.37, 1.34], ["Si", 3.96, -9.38, -1.38], ["Si", -4.06, -14.74, -1.37], ["Si", -4.08, -14.75, -4.08], ["Si", -1.28, -12.06, -1.35], ["Si", 1.24, -14.57, 1.3], ["Si", 3.94, -12.02, 4.01], ["Si", 3.87, -12.01, 1.29], ["Si", 6.68, -9.33, 4.01], ["Si", 6.66, -9.33, 1.29], ["Si", -1.38, -14.69, 1.32], ["Si", 1.31, -4.02, -4.06], ["Si", -6.72, -9.38, -4.03], ["Si", -1.4, -17.38, 1.28], ["Si", -4.07, -6.69, -4.02], ["Si", -4.05, -9.37, -4.04], ["Si", -1.37, -6.72, -1.34], ["Si", -1.38, -6.71, -4.03], ["Si", 1.32, -4.02, -1.33], ["Si", -4.06, -12.05, -1.37], ["Si", -1.32, -9.44, 1.3], ["Si", -1.33, -9.43, -1.31], ["Si", 1.3, -6.71, 1.34], ["Si", 1.3, -6.71, -1.36], ["Si", -6.73, -12.06, -1.35], ["Si", -6.75, -12.07, -4.07], ["Si", -4.04, -9.37, -1.35], ["Si", -1.32, -12.04, 1.34], ["Si", 1.28, -9.39, 4.03], ["Si", 1.3, -9.45, 1.3], ["Si", 4.0, -6.66, 4.03], ["Si", 3.98, -6.68, 1.31], ["Si", -4.04, -12.03, 1.33], ["Si", -1.38, -14.63, 3.99], ["Si", -4.08, -4.11, -1.3], ["Si", 1.22, -12.03, 3.94], ["Si", 3.98, -9.34, 6.7], ["Si", 3.95, -9.35, 3.99], ["Si", -4.04, -14.7, 4.01], ["Si", -4.08, -14.71, 1.3], ["Si", -9.42, -9.4, -4.06], ["Si", -6.7, -6.71, -1.27], ["Si", -6.74, -9.37, -1.36], ["Si", -4.04, -6.74, -1.27], ["Si", 6.65, -12.05, -9.42], ["Si", -1.37, -4.03, -1.36], ["Si", -9.41, -9.38, -1.34], ["Si", -4.04, -9.31, 1.32], ["Si", 6.65, -14.73, -6.76], ["Si", -1.44, -6.72, 1.33], ["Si", 9.34, -12.01, -6.72], ["Si", 1.31, -4.01, 1.33], ["Si", 1.3, -17.31, -9.45], ["Si", -3.98, -12.03, 3.99], ["Si", 6.63, -17.4, -4.1], ["Si", -1.38, -9.45, 4.01], ["Si", 9.33, -14.68, -4.05], ["Si", 1.29, -6.69, 4.0], ["Si", 1.27, -20.06, -6.75], ["Si", -6.74, -12.04, 1.31], ["Si", 3.96, -17.36, -6.83], ["Si", 6.66, -20.12, -4.06], ["Si", 3.98, -9.38, -9.42], ["Si", 9.28, -17.4, -4.1], ["Si", 12.0, -14.65, -1.39], ["Si", 11.98, -14.65, -4.06], ["Si", 3.96, -20.05, -4.11], ["Si", -1.37, -14.73, -12.15], ["Si", 1.32, -12.16, -9.42], ["Ni", -0.04, -16.04, -10.77], ["Ni", 2.65, -13.58, -10.6], ["Ni", 5.29, -10.74, -10.77], ["Ni", -0.05, -18.72, -8.12], ["Ni", 2.64, -15.91, -8.27], ["Ni", 5.3, -13.41, -8.12], ["Ni", 7.99, -10.69, -8.09], ["Ni", 2.63, -18.7, -5.46], ["Ni", 5.28, -16.05, -5.45], ["Ni", 7.98, -13.36, -5.41], ["Ni", 5.32, -18.74, -2.74], ["Ni", 7.96, -16.03, -2.75], ["Ni", 10.63, -13.29, -2.69], ["Ni", -2.71, -13.4, -10.8], ["Ni", -2.73, -16.09, -8.1], ["Ni", -0.03, -13.44, -8.13], ["Ni", 2.63, -10.72, -8.09], ["Ni", 5.32, -8.02, -8.09], ["Ni", -0.03, -16.06, -5.44], ["Ni", 2.62, -13.39, -5.42], ["Ni", 5.32, -10.71, -5.4], ["Ni", -0.09, -18.76, -2.78], ["Ni", 2.61, -16.03, -2.71], ["Ni", 5.27, -13.36, -2.7], ["Ni", 8.04, -10.73, -2.67], ["Ni", 5.27, -15.99, -0.05], ["Ni", 8.02, -13.3, -0.09], ["Ni", -5.41, -13.41, -8.11], ["Ni", -2.71, -10.73, -8.09], ["Ni", -2.72, -13.4, -5.41], ["Ni", -0.05, -10.73, -5.41], ["Ni", 2.64, -8.03, -5.4], ["Ni", -2.72, -16.07, -2.74], ["Ni", -0.02, -13.36, -2.72], ["Ni", 2.6, -10.74, -2.71], ["Ni", 5.33, -8.04, -2.71], ["Ni", -0.05, -16.02, -0.04], ["Ni", 2.44, -13.18, -0.04], ["Ni", 5.31, -10.69, -0.03], ["Ni", 5.27, -13.34, 2.63], ["Ni", 8.01, -10.66, 2.64], ["Ni", -5.39, -10.73, -5.38], ["Ni", -2.74, -8.0, -5.41], ["Ni", -5.41, -13.41, -2.72], ["Ni", -2.69, -10.71, -2.69], ["Ni", -0.03, -8.07, -2.68], ["Ni", 2.65, -5.35, -2.7], ["Ni", -2.72, -13.37, -0.04], ["Ni", 0.11, -10.88, -0.01], ["Ni", 2.64, -8.05, -0.02], ["Ni", -2.72, -16.03, 2.65], ["Ni", -0.08, -13.3, 2.67], ["Ni", 2.59, -10.73, 2.66], ["Ni", 5.32, -8.01, 2.66], ["Ni", 5.31, -10.67, 5.34], ["Ni", -8.08, -10.73, -2.7], ["Ni", -5.39, -8.03, -2.69], ["Ni", -2.73, -5.38, -2.67], ["Ni", -5.39, -10.7, -0.01], ["Ni", -2.69, -8.06, 0.01], ["Ni", -0.04, -5.37, 0.0], ["Ni", -5.4, -13.38, 2.67], ["Ni", -2.68, -10.73, 2.66], ["Ni", -0.04, -8.07, 2.66], ["Ni", 2.66, -5.34, 2.68], ["Ni", -2.66, -13.33, 5.32], ["Ni", -0.09, -10.78, 5.32], ["Ni", 2.63, -8.01, 5.35], ["Ni", 2.58, -24.07, -5.43]]}, "notes_on_the_results": {"doubts": ["In PBEsol and LDA the cells differ so much that the value is over 15% unsure.", "In r²SCAN, PBEsol and LDA a higher range of η moves the value by over 20%."]}, "run_times": ["relaxations with the learned potential PET-MAD, and not DFT, 4 runs (207 atoms): 50 to 52 s each on 4 vCPUs (AMD EPYC).", "PBEsol test for moments, in VASP, 4 runs (207 atoms): 1,076 to 2,305 s each on 32 vCPUs (AMD EPYC, Intel Xeon).", "PBEsol relaxation, in VASP, 4 runs (207 atoms): 617 to 4,589 s each on 32 vCPUs (AMD EPYC).", "r²SCAN single point with optical matrix elements, in VASP, 6 runs (207 atoms): 1,464 to 3,223 s each on 32 vCPUs (AMD EPYC, Intel Xeon).", "PBEsol single point with optical matrix elements, in VASP, 6 runs (207 atoms): 966 to 2,277 s each on 32 vCPUs (AMD EPYC, Intel Xeon).", "LDA single point with optical matrix elements, in VASP, 6 runs (207 atoms): 966 to 2,823 s each on 32 vCPUs (AMD EPYC, Intel Xeon)."]}